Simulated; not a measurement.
{"formula": "BiCoIrO6", "space_group": "P4_2nm", "property": "magnetic ordering temperature, exchange couplings and magnons", "method": {"name": "r²SCAN linear response, with a classical Monte Carlo", "program": "The DFT code and UppASD 6.0.2", "known_error": "On insulators it came within a fifth of the measured ordering temperature for 10 of 16 in our first test, but within a quarter for only 3 of 11 in a second, where it gave 0.5 to 5 times the measured one."}, "notes": ["The spins are turned slightly, with all the electrons free to relax, and the energy is mapped on E = −Σ J e·e over pairs of unit vectors, so a positive J favours parallel spins.", "The response is on a k-mesh of 243 points, with 372 empty bands and a smearing of 0.1 eV.", "The response leaves out the U with which the crystal was relaxed.", "The Curie–Weiss temperature is much rougher than an ordering temperature, and can have the wrong sign where couplings compete.", "An element's sites are numbered as they come in the structure.", "The values leave out spin–orbit coupling.", "The remaining notes are on the crystal's structure and ground state.", "The magnetic orders were compared without spin–orbit coupling, which is strong on Ir, and can change which is lowest.", "r²SCAN+U can choose the wrong magnetic order, or give one to a crystal that really has none."], "caution": "The crystal's structure or ground state is in some doubt; see the notes after the results.", "values": {"neel_temperature_K": null}, "structure": {"cell": {"a": 4.684, "c": 9.66}, "sites": [["Bi", "2a", 0, 0, 0], ["Co", "2a", 0, 0, 0.3309], ["Ir", "2a", 0, 0, 0.6679], ["O", "4c", 0.1796, 0.1796, 0.5051], ["O", "4c", 0.1938, 0.1938, 0.8187], ["O", "4c", 0.2091, 0.2091, 0.1714]], "relaxed_in": "r²SCAN+U (U = 2.3 eV on Co)", "starting_structure": "a calculated one from the Alexandria database"}, "ground_state": {"method": "r²SCAN+U", "program": "dft", "energy_above_hull_meV_per_atom": 23, "magnetic_order": "antiferromagnetic"}, "notes_on_the_results": {"notes": ["Since this calculation closes the gap, none of the figures below is given as a value.", "In this calculation it is a metal, although the ground state has a gap, so what follows are a metal's couplings and may be far from the insulator's. Its spins are Co 2.84 μB, with what they induce around them. The moments on Ir (0.61 μB) and O2 (0.13 μB) count as induced, and not as spins.", "The chief couplings in meV, each with the first atom's number of such neighbours and how their spins lie: Co–Co −1.09 (4 at 4.68 Å, opposed), −0.55 (4 at 5.86 Å, opposed), +0.12 (4 at 5.86 Å, parallel), −1.04 (2 at 6.62 Å, parallel), +0.38 (2 at 6.62 Å, parallel), +0.35 (8 at 8.84 Å, parallel), +0.17 (8 at 8.84 Å, opposed), −0.16 (4 at 9.37 Å, parallel), +0.11 (8 at 10.74 Å, parallel). They are chosen by strength, number and nearness, and the strongest left out is Co–Co +0.15 (2 at 9.66 Å, opposed).", "All of one atom's couplings add up to: Co +6.50 meV. In such a sum each counts as positive where it favours this order. The model fades them out between 7 and 14 Å, and each sum is of the faded ones, though the chief couplings are given whole. In the model, parallel spins lie 5.1 meV per spin above this order, with the structure held.", "In the model this order is stable against every small turn, so no spiral, canting or other order lies lower.", "In a classical Monte Carlo (UppASD) it orders at 17 K, against 25 K in mean field. Couplings that oppose this order cancel 39% of those that favour it. The Monte Carlo's figure is sensitive to errors in that share. The Curie–Weiss temperature is −15 K.", "Magnons, by UppASD's linear spin-wave theory without anisotropy: their band is 7.2 meV wide, and long waves travel at 2.5 km/s in the fastest direction and 1.6 in the slowest. The higher magnons would be broadened by the electrons' spin flips.", "The remaining notes are on the crystal's structure and ground state.", "The ground state's band edges weren't searched for again with spin–orbit coupling, so its gap with that may be too wide.", "The crystal has moments on Ir, which has no U, and in our tests on such compounds so narrow a gap in r²SCAN+U was typically a seventh of HSE06's."]}, "run_times": {"this_property": ["r²SCAN single point (36 atoms, 32 k-points, spin-polarised, light settings): 96 s on 4 vCPUs (AMD EPYC).", "r²SCAN single point with exchange couplings (36 atoms, 243 k-points, spin-polarised): 88 min on 32 vCPUs (AMD EPYC).", "UppASD, classical Heisenberg Monte Carlo temperature scan with the model's ground state and spin waves (4 spins and 196 couplings per cell, supercells of some thousands of spins): 35 s on 16 vCPUs (AMD EPYC).", "Together these used 47 vCPU-hours."]}}